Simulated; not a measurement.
{"formula": "ZnIrAsO6", "space_group": "P-31c", "property": "magnetocrystalline anisotropy and orbital moments", "method": {"name": "r²SCAN with spin–orbit coupling, by second variation with a local stand-in for r²SCAN's exchange–correlation kernel in the spins' response", "program": "dft", "known_error": "On 20 ferromagnetic metals in our tests, given their measured structures and orders, it had the measured easy direction for 15 and the anisotropy constant within a factor of two for 10, but another order can reverse its sign."}, "notes": ["These values belong to the calculated collinear order, which may well not be the real one, and another order would have others.", "The finest k-mesh has 2,560 points, with 110 empty bands and a smearing of 0.1 eV.", "The remaining notes are on the crystal's structure and ground state.", "Without a U, r²SCAN can turn an insulating oxide or halide with moments into a metal.", "The magnetic orders were compared without spin–orbit coupling, which is strong on Ir, and can change which is lowest.", "r²SCAN can give a metal moments that are too large, or that the real one lacks, and can choose the wrong order."], "caution": "The crystal's structure or ground state is in some doubt; see the notes after the results.", "values": {"anisotropy_constant_MJ_per_m3": null}, "structure": {"cell": {"a": 4.982, "c": 8.78}, "sites": [["Zn", "2b", 0, 0, 0], ["Ir", "2c", "1/3", "2/3", 0.25], ["As", "2d", "2/3", "1/3", 0.25], ["O", "12i", 0.0166, 0.3628, 0.6351]], "relaxed_in": "r²SCAN", "starting_structure": "a calculated one from the Alexandria database"}, "ground_state": {"method": "r²SCAN", "program": "dft", "energy_above_hull_meV_per_atom": 70, "magnetic_order": "antiferromagnetic"}, "notes_on_the_results": {"notes": ["None of the figures below is given as a value, since r²SCAN opens a gap that the crystal lacks in its ground state.", "Spin–orbit coupling is added to the collinear state by second variation. In r²SCAN the spin moments within atomic spheres are Ir ±0.73, O ±0.13 μB. Without spin–orbit coupling, and on a rough k-mesh, the gap is about 0.2 eV, though the ground state's bands touch or overlap between its points.", "The spins come out lying in the plane at right angles to c. Along c they cost 6.72 meV per magnetic atom more, so K = −11.42 MJ/m³, to within about 0.59 from the k-points and their smearing.", "Orbital moments within atomic spheres, in second variation, with the spins along c and then along [1 −1 0], and positive where parallel to the atom's spin: Ir 0.117 and 0.235; O 0.006 and 0.010 μB.", "In the calculated order, spins are parallel out to 4.98 Å, and opposed in all of the Ir–Ir pairs at 5.25 Å and in all at 7.24 Å. The real crystal's pattern can be another.", "The remaining notes are on the crystal's structure and ground state.", "The Ir ions lie on a symmetry axis and, by a rough count from the net moment, may have their d level partly filled, and no run started from a Jahn–Teller distortion that alternates from ion to ion. So r²SCAN could have missed a gap that needs such a distortion, or an order of the orbitals or charges.", "Spin–orbit coupling takes the ground state's density of states at the Fermi level from 0.09 to 0.12 per eV per atom.", "By the formula's charges, its Ir has four 5d electrons, and in an octahedron spin–orbit coupling usually leaves such an ion with no moment (J = 0). So the real crystal may well have no moments on Ir, and no order of them. In our tests K₂OsBr₆ and Ba₂YIrO₆ kept their moments even with the coupling, though both are really non-magnetic (Warzanowski et al., doi:10.1103/PhysRevB.108.125120, 2023; and Hammerath et al., arXiv:1707.06027, 2017)."]}, "run_times": {"this_property": ["r²SCAN single point with force-theorem magnetic anisotropy, 2 runs (18 atoms, 320 k-points, spin-polarised): 66 s and 3.5 min (2,560-point k-mesh for the non-self-consistent bands) on 16 vCPUs (AMD EPYC).", "pymatgen, Ewald sums of magnetic dipoles: 1 s on 4 vCPUs (AMD EPYC).", "Together these used 73 vCPU-minutes."]}}